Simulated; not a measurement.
{"formula": "Li2SiO3", "space_group": "Cmc2_1", "property": "the band gap in LAK, TASK, mTASK or HLE17, semilocal stand-ins for a hybrid", "method": {"name": "a meta-GGA made for gaps, starting from the crystal as relaxed in r²SCAN", "program": "VASP 6.6.1", "settings": {"functional": "HLE17"}, "run_in": "HLE17", "in_general": "Each meta-GGA is self-consistent on the ground state's structure and magnetic order, without spin–orbit coupling. In our tests against measured gaps, mean errors for s–p semiconductors and wide-gap insulators were: TASK +0.1 and −0.5 eV, mTASK +0.4 and +0.5, LAK −0.2 and −2.4, HLE17 −0.3 and −1.7, and r²SCAN −0.6 and −2.5. All were low for oxides with empty d shells, and TASK averaged −0.7 in oxides and fluorides. VASP gives the levels, and our own scripts find the band edges. Any check in GPAW calls Libxc through a wrapper of our own for LAK and HLE17, and makes some of its PAW files afresh.", "caveats": ["HLE17's authors scaled its exchange and correlation empirically, partly to match semiconductors' measured band gaps, and this crystal may have been among those used."]}, "values": {"band_gap_in_HLE17_in_eV": 6.62, "excess_of_the_least_direct_gap_over_the_band_gap_in_HLE17_in_eV": 0.27}, "structure": {"cell": {"a": 9.354, "b": 5.364, "c": 4.665}, "sites": [["Li", "8b", 0.1741, 0.1562, 0], ["Si", "4a", 0, 0.3282, 0.4959], ["O", "4a", 0, 0.3844, 0.8503], ["O", "8b", 0.1452, 0.1902, 0.4127]], "relaxed_in": "r²SCAN", "starting_structure": "a measured one from the Crystallography Open Database"}, "notes_on_the_results": {"notes": ["Band gap in HLE17, by VASP, on the structure that r²SCAN gave: 6.62 eV, indirect, from the zone-boundary point k = (0, 0, 0.5) to Γ. The least direct gap is 6.89 eV, at Γ. Here k is in the reciprocal axes of the conventional cell.", "Band gap in r²SCAN itself, by our DFT code in the ground state: 6.07 eV, indirect, from the zone-boundary point k = (0, 0, 0.5) to Γ."]}, "run_times": {"this_calculation": ["VASP, HLE17 ground state and band-edge search (12 atoms, 96 k-points): 88 s on 16 vCPUs (Intel Xeon)."]}}